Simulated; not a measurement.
{"material": "amorphous In₃₈Sn₃₅Zn₂₇ oxide", "nominal_atomic_percent": {"In": 14.96, "O": 60.63, "Sn": 13.78, "Zn": 10.63}, "how_its_cells_were_made": "The learned potential PET-MAD-S 1.6 cooled 6 melts of about 102 atoms (starting temperature 3000 to 4100 K) at 65 to 800 K/ps, with its pressure corrected to DFT's, to 45% of their starting temperature, and then to 300 K in a few ps. VASP, in r²SCAN+rVV10 without spin, then relaxed each glass's atoms and volume at 0 K. Springs kept the hot anions from pairing. So fast a quench leaves more disorder than a real glass has, and the composition may really crystallise or unmix.", "cell": "Number 5 of 6. One cell's values scatter about the glass's.", "atoms_in_the_cell": {"In": 16, "O": 63, "Sn": 14, "Zn": 11}, "structure": {"method": "A learned potential's quench, last relaxed in r²SCAN+rVV10 by our DFT code.", "cubic_cell_side_angstrom": 11.091, "positions_angstrom": {"In": [[0.27, 7.61, 1.34], [2.79, 3.69, 4.81], [0.28, 3.54, 7.41], [2.04, 0.92, 7.37], [7.7, 3.02, 7.53], [3.03, 5.39, 1.54], [6.59, 2.76, 10.73], [1.68, 11.05, 1.28], [9.85, 10.83, 7.3], [9.71, 10.84, 0.98], [8.39, 8.09, 6.14], [4.97, 8.12, 1.11], [7.84, 10.88, 4.46], [6.23, 5.82, 9.97], [1.08, 8.96, 9.37], [10.26, 2.71, 10.4]], "O": [[3.67, 7.61, 6.26], [10.39, 4.43, 9.06], [2.36, 5.35, 3.64], [8.19, 9.21, 7.92], [7.23, 7.69, 10.05], [8.31, 2.38, 9.53], [3.91, 4.9, 6.54], [2.4, 10.37, 8.61], [5.9, 3.88, 9.05], [0.84, 5.46, 6.45], [0.09, 1.39, 6.64], [4.65, 9.77, 11.03], [9.48, 8.75, 0.74], [4.08, 9.23, 4.28], [1.19, 9.22, 0.38], [10.41, 7.42, 9.23], [8.12, 10.54, 10.55], [7.12, 1.74, 4.45], [10.22, 4.94, 3.49], [7.14, 4.67, 0.29], [4.54, 6.36, 0.04], [4.37, 2.6, 4.05], [0.18, 10.66, 2.88], [5.67, 2.55, 6.9], [8.22, 0.16, 2.36], [10.25, 8.02, 3.1], [2.96, 4.36, 9.35], [1.34, 10.66, 5.21], [6.1, 10.71, 5.51], [10.46, 10.16, 9.18], [9.44, 3.47, 6.38], [6.3, 8.03, 6.34], [3.61, 1.72, 8.7], [10.54, 8.69, 6.42], [9.1, 3.12, 1.2], [5.04, 6.21, 4.32], [1.4, 7.69, 4.41], [9.78, 10.77, 5.12], [7.47, 6.59, 2.31], [0.78, 3.6, 0.58], [7.69, 4.13, 3.31], [7.12, 4.89, 6.25], [6.56, 9.21, 1.79], [11.08, 1.07, 0.48], [9.78, 2.18, 3.59], [5.08, 9.88, 8.14], [1.29, 2.55, 3.83], [1.58, 6.3, 0.27], [5.32, 6.55, 8.27], [2.35, 2.94, 6.72], [2.92, 0.96, 11.0], [10.0, 6.06, 0.77], [3.26, 0.43, 2.51], [3.61, 3.48, 0.96], [3.71, 0.32, 6.02], [3.34, 7.42, 2.17], [6.25, 1.85, 1.52], [1.96, 7.23, 8.65], [9.44, 6.38, 5.77], [0.91, 2.23, 9.1], [8.0, 8.85, 4.26], [5.88, 0.86, 10.05], [8.1, 0.9, 7.26]], "Sn": [[4.1, 11.02, 9.6], [4.7, 9.44, 6.2], [5.33, 1.45, 5.34], [8.56, 5.08, 1.67], [8.26, 8.32, 2.38], [3.39, 7.32, 4.17], [5.51, 6.15, 6.25], [0.07, 9.2, 4.51], [8.75, 4.68, 4.96], [2.29, 2.81, 10.53], [0.07, 1.12, 4.53], [7.95, 2.2, 2.66], [4.18, 3.48, 7.96], [8.94, 8.76, 9.77]], "Zn": [[7.48, 0.43, 8.98], [0.0, 3.31, 2.42], [6.22, 8.37, 8.5], [0.45, 5.96, 4.46], [4.27, 2.02, 2.12], [2.97, 10.84, 4.19], [2.49, 6.31, 7.08], [10.77, 6.83, 7.35], [6.41, 10.78, 0.6], [3.05, 6.33, 9.88], [0.0, 5.67, 10.28]]}}, "density": {"method": "The volume that VASP's r²SCAN+rVV10 gave after the learned potential's quench.", "known_error": "It was 4% from the measured density (root mean square) in 45 oxide glasses and dense films.", "g_per_cm3": 6.36}, "thermal_conductivity": {"method": "Calculated by the harmonic theory of Allen and Feldman, in r²SCAN+rVV10 without spin, by our plane-wave PAW DFT code. That relaxed the cell's atoms again at its volume, to 0.003 eV/Å, and found its force constants by perturbation theory, at 500 eV and Γ. They were interpolated to 4×4×4 wavevectors, with the long-ranged forces of the Born charges. A mode's diffusivity sums its couplings to the others by the heat flux, and we gave that sum's delta function a Gaussian's standard deviation of 0.95 meV, which is four spacings of the lower half of the modes. The modes have Bose–Einstein statistics, and the structure is frozen at every temperature. Anharmonicity, the long free paths of sound waves, any electrons' heat and a film's interfaces are left out.", "known_error": "It usually reads low, and it failed its check on films. For about 55 bulk oxide glasses at room temperature, it gave a median 0.8 of the measured value, and 0.65 to 1.1 for eight in ten. About a quarter of those were measured as diffusivities, which we multiplied by our own heat capacities. For 19 oxide and nitride films the median was 0.8 too, but that range was 0.5 to 1.6, and it predicted the changes between one laboratory's films no better than assuming none. In–Zn and In–Ga–Zn oxides read 0.45 to 0.75, and no oxide of Hf or Zr could be checked. Other temperatures are nearly unchecked, and the cold values can be much lower still, as Si₃N₄'s was at 100 K.", "cautions": ["Some of these results are doubtful; see the notes after them."], "at_300_k_w_per_m_k": 0.777, "along_x_y_and_z_at_300_k_w_per_m_k": [0.756, 0.801, 0.776], "by_temperature_w_per_m_k": {"100 K": 0.445, "150 K": 0.578, "200 K": 0.67, "250 K": 0.734, "300 K": 0.777, "400 K": 0.83, "500 K": 0.859, "600 K": 0.876}, "notes_on_the_results": {"cautions": ["In this cell, some interpolated modes away from Γ are imaginary, and are left out."]}}, "dielectric_response": {"method": "Perturbation theory in r²SCAN+rVV10 by our DFT code, on a shifted 2×2×2 mesh, with the ions' part from the harmonic modes at Γ. One soft mode can dominate that part in a cell.", "known_error": "These weren't themselves checked against measurements. In 356 oxide cells both constants were a median 2% above those of a method in VASP, whose static constant erred by about 25% against measured oxides. That one was 1.6 to 1.8 times too high for five of nine films with much La or Zr, and only 0.4 to 0.6 of the four highest measured constants, those of Nb₂O₅, SrTa₂O₆, LaLuO₃ and a bismuth borate.", "electronic_dielectric_constant": 4.33, "static_dielectric_constant": 17.2, "mean_born_charges_e": {"In": 3.25, "O": -2.09, "Sn": 3.99, "Zn": 2.17}}, "notes_on_the_results": {"remarks": ["3 of the 6 melts showed Bragg peaks at first, and ended amorphous only when cooled again, faster."]}, "run_times": ["r²SCAN+rVV10 relaxation, perturbation theory with a field and Allen–Feldman sums in our DFT code (104 atoms): 754 s on 16 vCPUs (AMD EPYC)."]}